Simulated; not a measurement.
{"formula": "Tl2CuHgBr6", "space_group": "C2/m", "property": "relaxed structure and formation energy", "method": {"name": "r²SCAN+rVV10", "program": "our DFT code"}, "notes": ["The values with spin–orbit coupling rest on a further run, with no atom moved and the spins started along c. All the others leave it out. In our tests on six compounds, our DFT code and VASP differed by 0.01 eV per atom on average in the coupling's effect on the formation energy.", "The hull is built from a list of measured and predicted phases of these elements, in the same method. Most of those were relaxed by a learned potential and then loosely by DFT, which in a few left the potential's cell as it was.", "In our tests the cohesive energies of 22 transition metals missed by 0.4 eV per atom on average, and a compound carries its elements' errors in proportion.", "Without spin–orbit coupling, which lowers free atoms of Tl, Pb, Bi and Po, the cohesive energy is too high.", "A label such as Br1 counts that element's sites, in the structure's order.", "The formation energy is relative to hcp Tl, fcc Cu, solid Hg and solid Br₂.", "Our list of phases has no other structure of this formula, so none was compared.", "r²SCAN binds monovalent Cu in halides too weakly against divalent Cu and the metal, by 0.3 to 0.5 eV for each Cu atom in our tests against measurement. So it makes the real CuCl, CuBr and CuI unstable, and halides with less Cu too stable.", "Its gap is called direct or indirect in the zone of the magnetic cell, which is twice as large as the crystal's primitive cell and folds its bands.", "Without a U, the gap in r²SCAN+rVV10 of a compound with moments on an open d shell can be several times too narrow.", "r²SCAN+rVV10 can choose the wrong magnetic order, or give one to a crystal that really has none."], "structure": {"cell": {"a": 12.045, "b": 7.21, "c": 8.158, "beta": 120.41}, "sites": [["Tl", "4i", 0.2799, 0, 0.7916], ["Cu", "2a", 0, 0, 0], ["Hg", "2d", 0, 0.5, 0.5], ["Br", "4i", 0.263, 0, 0.359], ["Br", "8j", 0.0505, 0.2369, 0.836]], "relaxed_in": "r²SCAN+rVV10", "before_relaxation": {"source": "a calculated one from the Alexandria database", "space_group": "C2/m", "cell": {"a": 12.159, "b": 7.479, "c": 8.634, "beta": 116.39}, "sites": [["Tl", "4i", 0.2944, 0, 0.8204], ["Cu", "2a", 0, 0, 0], ["Hg", "2d", 0, 0.5, 0.5], ["Br", "4i", 0.274, 0, 0.3887], ["Br", "8j", 0.0543, 0.231, 0.8451]]}}, "values": {"formation_energy_eV_per_atom": -0.658, "energy_above_hull_meV_per_atom": 27, "cohesive_energy_eV_per_atom": 2.51, "band_gap_eV": 0.76, "gap_is_direct": false, "least_direct_gap_eV": 0.83, "density_g_per_cm3": 6.26, "volume_Å3_per_atom": 30.55, "magnetic_order": "antiferromagnetic", "kind_of_order_is_decided_in_this_method": true, "net_moment_μB_per_formula_unit": 0.0, "formation_energy_with_spin_orbit_eV_per_atom": -0.62, "band_gap_with_spin_orbit_eV": 0.75, "dimensions_of_bonding": 3, "is_polar": false, "nearest_neighbours_Å": {"Cu–Br": 2.43, "Hg–Br": 2.48, "Tl–Br": 3.27}, "neighbours": {"Tl": "9 Br at 3.27 to 3.76 Å", "Cu": "6 Br (4 at 2.43 and 2 at 3.04 Å) [CuBr₆ octahedron, uneven bonds, angles 84 to 96°]", "Hg": "6 Br (2 at 2.48 and 4 at 3.13 Å, the nearest two 180° apart)", "Br1": "1 Hg at 2.48 Å, 1 Cu at 3.04 Å (Hg–Br–Cu 147°) and 3 Tl (1 at 3.43 and 2 at 3.76 Å)", "Br2": "1 Cu at 2.43 Å, 1 Hg at 3.13 Å and 3 Tl (1 at 3.27, 1 at 3.42 and 1 at 3.63 Å)"}, "lowest_mixture_of_other_formulas": [{"formula": "Tl4HgBr6", "space_group": "P4/mnc", "share_of_atoms": 0.367, "formation_energy_eV_per_atom": -0.865, "structure_is_from": "the Materials Project"}, {"formula": "TlHgBr3", "space_group": "Pnma", "share_of_atoms": 0.333, "formation_energy_eV_per_atom": -0.725, "structure_is_by_analogy": true}, {"formula": "CuBr2", "space_group": "C2/m", "share_of_atoms": 0.3, "formation_energy_eV_per_atom": -0.422, "structure_is_from": "the Materials Project"}], "energy_above_that_mixture_meV_per_atom": 27}, "notes_on_the_results": {"notes": ["DFT reaches this structure both by itself and after a learned potential has taken the relaxation's first steps. No distortion of lower symmetry was looked for, except any that an order of spins or orbitals brings, so the crystal may be unstable against one.", "Through its 9 Br, Tl shares faces with 1 Tl, 2 Cu and 1 Hg, edges with 4 Tl, 1 Cu and 3 Hg, and corners with 6 Tl and 1 Cu. Through its 6 Br, Cu shares faces with 4 Tl, edges with 2 Tl, and corners with 2 Tl and 6 Hg. Through its 6 Br, Hg shares faces with 2 Tl, edges with 6 Tl, and corners with 6 Cu."], "on_the_method": {"known_error": "On compounds with a large volume per atom in our tests, it missed measured formation enthalpies by 0.06 eV per atom and volumes by 1.7% on average. Its competing phases and elements may have used any of our builds. Put on one zero, their energies agreed within 0.13 meV per atom in nine of ten, but about one magnetic run in fifty ended in another state."}}, "run_times": {"relaxation_and_ground_state": ["The learned potential PET-MAD, first guess at the structure, which DFT may not use (10 atoms): 11 s on 4 vCPUs (AMD EPYC).", "Our DFT code, r²SCAN+rVV10 single point, 3 runs (10 atoms): from 16 s (60 k-points, light settings) to 20 s (30 k-points, spin-polarised) on 4 vCPUs (Intel Xeon), summing to 55 s.", "Our DFT code, r²SCAN+rVV10 single point, 17 runs (spin-polarised): from 4 s (10 atoms, 4×4×4 k-mesh, light settings) to 22 s (10 atoms, 192 k-points) on 16 vCPUs, summing to 3.6 min.", "Our DFT code, r²SCAN+rVV10 relaxation, 6 runs (spin-polarised): from 5 s (10 atoms, 36 k-points, 2 steps) to 77 s (20 atoms, 72 k-points, 5 steps) on 16 vCPUs, summing to 2.7 min.", "Our DFT code, r²SCAN+rVV10 single point with band energies, 4 runs (20 atoms, spin-polarised): from 21 s (18 k-points, bands at 15 k-points) to 2.7 min (72 k-points, bands at 140 k-points) on 16 vCPUs (Intel Xeon), summing to 5.2 min.", "Our DFT code, r²SCAN+rVV10+SOC single point with band energies (20 atoms, 18 k-points, bands at 15 k-points): 1.7 min on 16 vCPUs (Intel Xeon).", "Together these used 3.6 vCPU-hours."]}}